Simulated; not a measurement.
{"formula": "Lu", "space_group": "P6_3/mmc", "property": "relaxed structure and ground state", "method": {"name": "PBE", "program": "dft", "in_general": "The crystal is relaxed with density functional theory in a plane-wave PAW code, using PBE, a GGA functional, with spin. DFT starts from a learned potential's guess (PET-MAD or PET-OMat) where that lies near the starting structure, and from the starting structure too where the guess goes far. A few collinear magnetic orders are tried wherever a moment survives, and the relaxation keeps the starting symmetry unless such an order lowers it. All this is at 0 K, for perfectly ordered crystals, without zero-point energy, spin–orbit coupling, a Hubbard U or long-range dispersion forces."}, "structure": {"cell": {"a": 3.507, "c": 5.461}, "sites": [["Lu", "2c", "1/3", "2/3", 0.25]], "relaxed_in": "PBE", "starting_structure": "a measured one from the Crystallography Open Database", "before_relaxation": {"space_group": "P6_3/mmc", "cell": {"a": 3.51, "c": 5.567}, "sites": [["Lu", "2c", "1/3", "2/3", 0.25]]}}, "values": {"volume_Å3_per_atom": 29.09, "density_g_per_cm3": 9.99, "formation_energy_eV_per_atom": 0.0, "band_gap_eV": 0.0, "magnetic_order": "none"}, "measured": ["Measured at an unlisted temperature: a = 3.510 Å and c = 5.567 Å (Harris and Raynor, Journal of the Less-Common Metals 17, 336, 1969; COD 1538083). The relaxed volume is 2.1% smaller."], "notes_on_the_results": {"notes": ["Relaxed Lu: space group P6_3/mmc, 2 atoms in the primitive cell, 29.09 Å³ per atom, 9.99 g/cm³", "Neighbours: Lu has 12 Lu (6 at 3.40 and 6 at 3.51 Å) [anticuboctahedron].", "Formation energy: 0.000 eV per atom, from hcp Lu (space group P6_3/mmc).", "Magnetism: no moments. No lower state came from starting with parallel or opposed spins.", "Band gap (PBE): none, so it is a metal. The density of states at the Fermi level, averaged over about 0.1 eV, is 1.71 per eV per atom."]}, "run_times": {"this_calculation": ["PBE single point, 6 runs: from 2 s (2 atoms, 196 k-points, spin-polarised) to 75 s (4 atoms, 576 k-points, spin-polarised, light settings) on 4 vCPUs, summing to 2.1 min.", "PBE relaxation, 2 runs (2 atoms): 10 s (2,025 k-points, 5 steps) and 13 s (4,332 k-points, 3 steps) on 4 vCPUs (AMD EPYC).", "PBE single point with band energies (2 atoms, 847 k-points, bands at 300 k-points): 8 s on 4 vCPUs (AMD EPYC).", "Together these used 10 vCPU-minutes."]}}